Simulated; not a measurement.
{"formula": "K2Sr2USe6", "space_group": "C2/m", "property": "relaxed structure and formation energy", "method": {"name": "r²SCAN+rVV10", "program": "dft", "known_error": "On compounds of Pa to Cm in our tests, with or without rVV10, it missed over 50 measured formation enthalpies by 0.07 to 0.08 eV per atom and 147 volumes by 2.2% on average. Its competing phases and elements may have used any of our builds. Put on one zero, their energies agreed within 0.13 meV per atom in nine of ten, but about one magnetic run in fifty ended in another state."}, "notes": ["A learned potential took the relaxation's first steps, and DFT finished it. No distortion of lower symmetry was looked for, except any that an order of spins or orbitals brings, so the crystal may be unstable against one.", "The values with spin–orbit coupling rest on a further run, with no atom moved. All the others leave it out. With Pa to Cm we haven't tested the coupling's effect on the formation energy against measurement, and it can differ much between functionals and between programs.", "The hull is built from a list of measured and predicted phases of these elements, in the same method. Most of those were relaxed by a learned potential and then loosely by DFT, which in a few left the potential's cell as it was.", "In our tests the cohesive energies of Th to Cm missed by up to 1 eV per atom.", "A label such as Se1 counts that element's sites, in the structure's order.", "The formation energy is relative to bcc K, fcc Sr (ferromagnetic in r²SCAN+rVV10, unlike the real metal; the moments lower that metal by about 8 meV per Sr atom), α-U and trigonal Se.", "Our list of phases has no other structure of this formula, so none was compared.", "Uranium has no stable isotope, so this crystal is radioactive.", "With spin–orbit coupling a gap in r²SCAN+rVV10 is usually too narrow, so it needn't be nearer the real one than the gap without."], "caution": "Some of these results are doubtful; see the notes after them.", "structure": {"cell": {"a": 7.593, "b": 12.774, "c": 7.952, "beta": 109.17}, "sites": [["K", "4g", 0, 0.1773, 0], ["Sr", "4h", 0, 0.3355, 0.5], ["U", "2c", 0, 0, 0.5], ["Se", "4i", 0.2176, 0, 0.2913], ["Se", "8j", 0.2206, 0.1486, 0.7096]], "relaxed_in": "r²SCAN+rVV10", "before_relaxation": {"source": "a calculated one from the Alexandria database", "space_group": "C2/m", "cell": {"a": 7.676, "b": 12.899, "c": 8.158, "beta": 108.67}, "sites": [["K", "4g", 0, 0.1741, 0], ["Sr", "4h", 0, 0.3351, 0.5], ["U", "2c", 0, 0, 0.5], ["Se", "4i", 0.2196, 0, 0.2965], ["Se", "8j", 0.2173, 0.1483, 0.7048]]}}, "values": {"formation_energy_eV_per_atom": -1.68, "energy_above_hull_meV_per_atom": 83, "cohesive_energy_eV_per_atom": 4.22, "band_gap_eV": 0.92, "gap_is_direct": true, "least_direct_gap_eV": 0.92, "density_g_per_cm3": 4.4, "volume_Å3_per_atom": 33.12, "magnetic_order": "none", "formation_energy_with_spin_orbit_eV_per_atom": -1.7, "band_gap_with_spin_orbit_eV": 0.77, "least_direct_gap_with_spin_orbit_eV": 0.8, "dimensions_of_bonding": 3, "is_polar": false, "nearest_neighbours_Å": {"U–Se": 2.7, "Sr–Se": 3.07, "K–Se": 3.27}, "neighbours": {"K": "6 Se (2 at 3.27, 2 at 3.29 and 2 at 3.40 Å) [KSe₆ octahedron, angles 71 to 102°]", "Sr": "6 Se (4 at 3.07 and 2 at 3.11 Å) [SrSe₆ octahedron, angles 76 to 98°]", "U": "6 Se (2 at 2.70 and 4 at 2.71 Å) [USe₆ octahedron]", "Se1": "1 U at 2.70 Å, 2 Sr at 3.07 Å and 2 K at 3.27 Å", "Se2": "1 U at 2.71 Å, 2 Sr at 3.07 and 3.11 Å and 2 K at 3.29 and 3.40 Å"}, "lowest_mixture_of_other_formulas": [{"formula": "K3Sr2USe6", "space_group": "C2/m", "share_of_atoms": 0.654, "formation_energy_eV_per_atom": -1.823, "structure_is_from": "Alexandria"}, {"formula": "KU2Se6", "space_group": "Immm", "share_of_atoms": 0.164, "formation_energy_eV_per_atom": -1.362, "structure_is_from": "the Materials Project"}, {"formula": "SrSe", "space_group": "Fm-3m", "share_of_atoms": 0.145, "formation_energy_eV_per_atom": -2.388, "structure_is_from": "the Materials Project"}, {"formula": "Se", "share_of_atoms": 0.036}], "energy_above_that_mixture_meV_per_atom": 83}, "notes_on_the_results": {"notes": ["Through its 6 Se, Sr shares edges with 3 Sr and 3 U. Through its 6 Se, U shares edges with 6 Sr. That count leaves out K.", "No moments survive from a start with parallel spins.", "The band gap is direct, at the zone-boundary point k = (0.5, 0.5, −0.5). The conduction bands are as low at the zone-boundary point k = (0, 1, 0.5), to within 0.01 eV. Here k is in the reciprocal axes of the conventional cell.", "At its size, the gap in r²SCAN+rVV10 is typically 20 to 40% too narrow, by our tests, and can be under half the real one."]}, "run_times": {"relaxation_and_ground_state": ["The learned potential PET-OMat, first guess at the structure, which DFT may not use (11 atoms): 7 s on 4 vCPUs (Intel Xeon).", "r²SCAN+rVV10 single point, 2 runs (11 atoms): 22 s (32 k-points) and 30 s (3×3×3 k-mesh, spin-polarised) on 4 vCPUs (Intel Xeon).", "r²SCAN+rVV10 single point, 2 runs (11 atoms): 6 s (128 k-points) and 18 s (5×5×5 k-mesh) on 16 vCPUs.", "r²SCAN+rVV10 relaxation, 2 runs (11 atoms): 18 s (63 k-points, 2 steps) and 25 s (3×3×3 k-mesh, 6 steps) on 16 vCPUs.", "r²SCAN+rVV10 single point with band energies, 3 runs (11 atoms, 64 k-points): from 8 s (bands at 138 k-points) to 12 s (bands at 34 k-points) on 16 vCPUs, summing to 28 s.", "r²SCAN+rVV10+SOC single point with band energies, 2 runs (11 atoms, 32 k-points): 19 s (bands at 10 k-points) and 28 s (with a search for the band edges over many further k-points) on 16 vCPUs (Intel Xeon).", "Together these used 42 vCPU-minutes."]}}